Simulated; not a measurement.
{"formula": "C12H18CdN10O10P2", "space_group": "P-1", "property": "orbital make-up of the electronic states", "method": {"name": "r²SCAN+rVV10, with Löwdin's projections of the states", "program": "our DFT code", "known_error": "In our tests on 61 crystals, our DFT code and VASP agreed within 0.05 eV on a centre and 1 point on a share nine times in ten, but another choice of orbitals often changes a share by 10 to 60% of itself, and typically moves a centre by 0.1 eV, or by 0.3 for an early metal's d and 0.7 for a metal's p."}, "notes": ["Our DFT code projects the states on free atoms' orbitals, made orthogonal by Löwdin's method, and our own script averages over energy, so counts and shares are approximate.", "A shell's centre is the mean energy of the middle 80% of its filled states, over all its element's atoms, and its marks are the means around their 10% and 90% points. Its count includes its share of the bonds, so a formally empty shell has one too.", "In our tests against measurement (in arXiv:1505.05245 and arXiv:2007.11150), r²SCAN put the d states of Zn and Cd 1.6 to 3.2 eV too high.", "Energies are from the valence-band top, and states are counted down to −12 eV, or −17 for Cd 4d. A shell may have gaps between its marks, so its centre is a mean and needn't be a level. Weight in a distant band can pull a mark far out, and the centre too.", "The shares of the highest filled and the lowest empty state are means over any states that are degenerate with them. Those within 0.3 eV can differ, since a flatter band nearby can outweigh that state.", "The rest of the states lies in shells that aren't named, such as most elements' outer s, or in no orbital, as between the atoms. Most metals' empty p shells aren't projected on, so their neighbours' counts and shares take in part of that weight.", "The remaining notes are on the crystal's structure and ground state.", "In a crystal of molecules, the gap in r²SCAN+rVV10 was typically 35 to 45% narrower than by G₀W₀ in our tests."], "caution": "Some of these results are doubtful; see the notes after them.", "values": {"filled_shells": {"Cd 4d": {"electrons_per_atom": 10.0, "centre_eV": -5.35, "lower_mark_eV": -6.1, "upper_mark_eV": -3.2}, "C 2p": {"electrons_per_atom": 2.8, "centre_eV": -4.87, "lower_mark_eV": -10.2, "upper_mark_eV": -0.8}, "P 3p": {"electrons_per_atom": 1.1, "centre_eV": -5.04, "lower_mark_eV": -8.0, "upper_mark_eV": -2.1}, "O 2p": {"electrons_per_atom": 5.1, "centre_eV": -2.9, "lower_mark_eV": -7.3, "upper_mark_eV": -0.4}, "N 2p": {"electrons_per_atom": 3.4, "centre_eV": -4.0, "lower_mark_eV": -9.8, "upper_mark_eV": -0.5}, "H 1s": {"electrons_per_atom": 0.5, "centre_eV": -6.24, "lower_mark_eV": -9.6, "upper_mark_eV": -3.3}}, "shares_within_0.3_eV_of_the_valence_band_top_percent": {"O 2p": 46, "N 2p": 29, "C 2p": 17, "Cd 4d": 4, "the rest": 4}, "shares_within_0.3_eV_of_the_conduction_band_bottom_percent": {"C 2p": 62, "N 2p": 35, "the rest": 3}, "shares_of_the_highest_filled_state_percent": {"O 2p": 68, "N 2p": 16, "Cd 4d": 7, "C 2p": 2, "P 3p": 1, "the rest": 6}, "shares_of_the_lowest_empty_state_percent": {"C 2p": 64, "N 2p": 33, "the rest": 3}}, "structure": {"cell": {"a": 6.809, "b": 9.15, "c": 9.431, "alpha": 100.31, "beta": 106.43, "gamma": 107.89}, "sites": [["Cd", "1a", 0, 0, 0], ["C", "2i", 0.2165, 0.6687, 0.3921], ["C", "2i", 0.2176, 0.4042, 0.4099], ["C", "2i", 0.2457, 0.8231, 0.461], ["C", "2i", 0.2494, 0.5675, 0.4836], ["C", "2i", 0.3108, 0.6261, 0.6437], ["C", "2i", 0.3398, 0.7825, 0.7075], ["P", "2i", 0.379, 0.249, 0.8884], ["O", "2i", 0.1387, 0.8283, 0.1087], ["O", "2i", 0.2489, 0.3564, 0.8907], ["O", "2i", 0.3031, 0.0991, 0.935], ["O", "2i", 0.3771, 0.1931, 0.7185], ["O", "2i", 0.369, 0.6531, 0.0076], ["N", "2i", 0.146, 0.194, 0.2387], ["N", "2i", 0.1588, 0.3438, 0.2573], ["N", "2i", 0.1941, 0.162, 0.3725], ["N", "2i", 0.24, 0.2932, 0.4824], ["N", "2i", 0.3063, 0.8753, 0.6153], ["H", "2i", 0.0006, 0.7482, 0.1057], ["H", "2i", 0.1703, 0.6266, 0.2684], ["H", "2i", 0.201, 0.767, 0.0518], ["H", "2i", 0.2228, 0.9085, 0.3981], ["H", "2i", 0.3292, 0.9932, 0.6634], ["H", "2i", 0.3254, 0.2505, 0.6413], ["H", "2i", 0.3354, 0.5512, 0.7184], ["H", "2i", 0.323, 0.5318, 0.967], ["H", "2i", 0.3912, 0.8377, 0.8303]], "relaxed_in": "r²SCAN+rVV10", "starting_structure": "a measured one from the Crystallography Open Database"}, "ground_state": {"method": "r²SCAN+rVV10", "program": "our DFT code", "energy_above_hull_meV_per_atom": 193, "magnetic_order": "none"}, "notes_on_the_results": {"notes": ["What a shell has below the lowest energy that is counted, as in the 2s bands of N, O and F, is left out, so its count can be short. That limit may run through a band here, so the marks and centres of C 2p may depend on it."]}, "run_times": {"this_property": ["Our DFT code, r²SCAN+rVV10 single point with density of states (53 atoms, 36 k-points, 441-point k-mesh for the density of states): 2.0 min on 16 vCPUs (Intel Xeon)."]}}